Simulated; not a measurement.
{"formula": "TlHgAsS3", "space_group": "Cmce", "property": "Seebeck coefficient against doping and temperature", "of": {"carriers": "holes"}, "method": {"name": "Boltzmann equation at a constant relaxation time, on r²SCAN's bands with spin–orbit coupling and without rVV10", "program": "The DFT code and BoltzTraP2 26.3.1", "known_error": "In our only tests with gaps over 1 eV in r²SCAN, on three oxides and TiCoSb, whose gaps reach 2.2 eV, it fell short of all 14 measured coefficients, typically by a third. Our checks add no k-points between the lines that a note describes, so a value can occasionally be off by several times what they show, above all where many bands cross near an edge, as in a supercell."}, "notes": ["Each mass is that of one parabolic band with as many holes and the same conductivity or Seebeck coefficient.", "The values without an axis are for grains of all orientations side by side.", "While one sign of carrier conducts, the coefficient depends on how the relaxation time changes with energy, and not on its length. The second set of values has scattering in proportion to the density of states, which in doped crystals missed measurements by more, nearly always falling short, and sometimes had the wrong sign.", "The highest power factor is sought among the dopings of 10¹⁷ to 10²¹ per cm³ that give the coefficient the carriers' own sign, and leave the Fermi level within 0.5 eV of the gap.", "Doping only moves the Fermi level in the static crystal's bands, which is crude at 10²¹ per cm³. Phonon drag and polarons are left out, and whether the crystal can be so doped or so heated isn't calculated.", "The remaining notes are on the crystal's structure and ground state.", "The gap in r²SCAN+rVV10 is typically 20 to 30% too narrow, by our tests."], "caution": "The crystal's structure or ground state is in some doubt; see the notes after the results.", "values": {"net_doping_per_cm3": [1e+18, 1e+19, 1e+20, 1e+21], "seebeck_coefficient_microvolt_per_K": {"300 K": [585, 389, 208, 69], "600 K": [691, 493, 299, 121], "900 K": [739, 541, 344, 155]}, "seebeck_coefficient_with_scattering_by_density_of_states_microvolt_per_K": {"300 K": [514, 317, 135, 41], "600 K": [621, 423, 232, 74], "900 K": [672, 480, 284, 105]}, "seebeck_coefficient_by_axis_microvolt_per_K": {"a": {"300 K": [569, 373, 192, 66], "600 K": [676, 478, 285, 114], "900 K": [728, 530, 333, 148]}, "b": {"300 K": [626, 430, 257, 87], "600 K": [736, 538, 341, 144], "900 K": [772, 574, 376, 178]}, "c": {"300 K": [590, 392, null, null], "600 K": [null, null, null, null], "900 K": [null, null, null, null]}}, "conductivity_over_relaxation_time_1e18_per_ohm_m_s": {"300 K": [0.018, 0.18, 1.7, 16], "600 K": [0.016, 0.16, 1.5, 14], "900 K": [0.014, 0.14, 1.4, 12]}, "conductivity_over_relaxation_time_by_axis_1e18_per_ohm_m_s": {"a": {"300 K": [0.03, 0.29, 2.7, 20], "600 K": [0.023, 0.23, 2.2, 18], "900 K": [0.019, 0.19, 1.8, 16]}, "b": {"300 K": [0.01, 0.1, 1.0, 16], "600 K": [0.013, 0.13, 1.3, 15], "900 K": [0.014, 0.14, 1.4, 14]}, "c": {"300 K": [0.014, 0.14, null, null], "600 K": [null, null, null, null], "900 K": [null, null, null, null]}}, "undoped_seebeck_coefficient_microvolt_per_K": {"900 K": -493}, "undoped_seebeck_coefficient_with_scattering_by_density_of_states_microvolt_per_K": {"900 K": -807}, "undoped_seebeck_coefficient_by_axis_microvolt_per_K": {"a": {"900 K": -89}, "b": {"900 K": null}, "c": {"900 K": -800}}, "undoped_conductivity_over_relaxation_time_1e18_per_ohm_m_s": {"900 K": 0.0007}, "undoped_conductivity_over_relaxation_time_by_axis_1e18_per_ohm_m_s": {"a": {"900 K": 0.00052}, "b": {"900 K": 0.00038}, "c": {"900 K": 0.0012}}, "undoped_carriers_of_each_sign_per_cm3": {"900 K": 1.2e+16}, "fermi_level_below_the_valence_band_top_eV": {"300 K": [-0.11, -0.05, 0.02, 0.15], "600 K": [-0.28, -0.17, -0.04, 0.13], "900 K": [-0.48, -0.3, -0.12, 0.09]}, "conductivity_mass_in_electron_masses": {"300 K": [1.6, 1.6, 1.7, 1.8], "600 K": [1.8, 1.8, 1.8, 2.0], "900 K": [2.0, 2.0, 2.1, 2.3]}, "seebeck_mass_in_electron_masses": {"300 K": [2.0, 2.1, 2.2, 2.4], "600 K": [2.3, 2.3, 2.3, 2.3], "900 K": [2.2, 2.2, 2.2, 2.1]}, "highest_power_factor_over_relaxation_time_1e10_W_per_m_K2_s": {"300 K": 9.9, "600 K": 22, "900 K": 30}, "doping_at_that_power_factor_per_cm3": {"300 K": 5e+20, "600 K": 6e+20, "900 K": 8e+20}, "seebeck_coefficient_at_that_power_factor_microvolt_per_K": {"300 K": 116, "600 K": 157, "900 K": 173}, "gap_of_these_bands_eV": 1.51}, "structure": {"cell": {"a": 8.156, "b": 9.096, "c": 16.223}, "sites": [["Tl", "8f", 0, 0.1627, 0.0498], ["Hg", "8e", 0.25, 0.3313, 0.25], ["As", "8f", 0, 0.0768, 0.3917], ["S", "8f", 0, 0.1403, 0.2591], ["S", "16g", 0.2191, 0.0774, 0.606]], "relaxed_in": "r²SCAN+rVV10", "starting_structure": "a measured one from the Crystallography Open Database"}, "ground_state": {"method": "r²SCAN+rVV10", "program": "dft", "energy_above_hull_meV_per_atom": 1, "magnetic_order": "none"}, "notes_on_the_results": {"notes": ["The bands have a gap of 1.51 eV, against a gap of 1.55 eV without spin–orbit coupling.", "The sums count the calculated bands' states within 1.2 eV of the band edges, with BoltzTraP2's limit on the Fermi function's argument (fd._FD_XMAX) set to 60. For the second set, our script finds the mean squared velocity at each energy in bins of 0.005 meV, on up to eight randomly shifted k-meshes.", "BoltzTraP2 interpolated the bands from 566 k-points that symmetry leaves distinct, and misses further points near the edges by about 2 meV. The crystal's lattice planes lie up to 16.2 Å apart, so each k-point near a band edge was put on a line of 16 across the zone, at right angles to those planes. As a check, the sums were repeated with lines of half as many, and with a Fourier series that is smoother from one line to the next, each time with other random shifts. That changes the given tables of Seebeck coefficients and conductivities by 5% or less, with a coefficient's size taken as at least 86 μV/K and at most 500. Any that it changes by over 5%, or doesn't give, is null, as is an axis's coefficient wherever its conductivity is. So is any mass or power factor that rests on one, or itself changes by over 10%, or whose best doping isn't settled.", "The undoped values hang on the gap, and the coefficient above all on the assumption that electrons and holes have the same relaxation time. At 900 K they hold only for a perfect crystal, since a real one's defects can outnumber so few carriers. At 300 and 600 K so few carriers cross the gap that they aren't given.", "The remaining notes are on the crystal's structure and ground state.", "Learned potentials relaxed some other structures of this formula and put them higher, and DFT didn't calculate them, so one may still be lower."]}, "run_times": {"this_property": ["r²SCAN single point (24 atoms, 16 k-points): 20 s on 4 vCPUs (AMD EPYC).", "r²SCAN single point (24 atoms, 64 k-points): 12 s on 16 vCPUs (AMD EPYC).", "r²SCAN single point with band energies, 2 runs (24 atoms, 16 k-points): 13 s (bands at 24 k-points) and 14 s (bands at 41 k-points) on 16 vCPUs (AMD EPYC).", "r²SCAN single point with band energies, 2 runs (24 atoms, 16 k-points, bands at 10 k-points): 29 to 38 s each on 4 vCPUs (AMD EPYC).", "r²SCAN+SOC single point with band energies, 4 runs (24 atoms, 16 k-points): from 20 s (bands at 4 k-points) to 1.9 min (bands at 87 k-points) on 16 vCPUs (Intel Xeon), summing to 4.4 min.", "r²SCAN+SOC single point with band energies, 3 runs (24 atoms, 16 k-points): from 2.5 min (bands at 138 k-points) to 5.6 min (bands at 137 k-points) on 16 vCPUs (Intel Xeon), summing to 13 min.", "BoltzTraP2, band interpolation and Boltzmann transport, 3 runs (24 atoms, 20 bands): from 26 s to 29 s (both of those: 566 irreducible k-points) on 4 vCPUs (AMD EPYC), summing to 84 s.", "Together these used 4.9 vCPU-hours."]}}